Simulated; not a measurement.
{"formula": "Hf3WAl8", "space_group": "R3m", "property": "relaxed structure and formation energy", "method": {"name": "r²SCAN", "program": "dft", "known_error": "On alloys and other crystals with few anions or none in our tests, it missed measured formation enthalpies by 0.05 eV per atom and volumes by 1.5% on average. Its competing phases and elements may have used any of our builds. Put on one zero, their energies agreed within 0.13 meV per atom in nine of ten, but about one magnetic run in fifty ended in another state."}, "notes": ["A learned potential took the relaxation's first steps, and DFT finished it. No distortion of lower symmetry was looked for, except any that an order of spins or orbitals brings, so the crystal may be unstable against one.", "The values with spin–orbit coupling rest on a further run, with no atom moved. All the others leave it out.", "The hull is built from a list of measured and predicted phases of these elements, in the same method. Most of those were relaxed by a learned potential and then loosely by DFT, which in a few left the potential's cell as it was.", "In our tests the cohesive energies of 22 transition metals missed by 0.4 eV per atom on average, and a compound carries its elements' errors in proportion.", "The states at the Fermi level are averaged over about 0.1 eV.", "A label such as Hf1 counts that element's sites, in the structure's order.", "The formation energy is relative to hcp Hf, bcc W and fcc Al.", "Our list of phases has no other structure of this formula, so none was compared."], "values": {"formation_energy_eV_per_atom": -0.338, "energy_above_hull_meV_per_atom": 92, "cohesive_energy_eV_per_atom": 4.99, "band_gap_eV": 0.0, "states_at_fermi_level_per_eV_per_atom": 0.38, "unenhanced_sommerfeld_coefficient_mJ_per_K2_per_mol_of_atoms": 0.89, "density_g_per_cm3": 7.89, "volume_Å3_per_atom": 16.4, "magnetic_order": "none", "formation_energy_with_spin_orbit_eV_per_atom": -0.335, "band_gap_with_spin_orbit_eV": 0.0, "states_at_fermi_level_with_spin_orbit_per_eV_per_atom": 0.4, "dimensions_of_bonding": 3, "is_polar": true, "nearest_neighbours_Å": {"Al–Al": 2.58, "Hf–Al": 2.97, "W–Al": 3.02}, "neighbours": {"Hf1": "12 Al (3 at 2.97, 3 at 3.03 and 6 at 3.05 Å), 3 W at 3.16 Å and 1 Hf at 3.24 Å", "Hf2": "12 Al (3 at 3.04, 6 at 3.05 and 3 at 3.06 Å) and 4 Hf (3 at 3.20 and 1 at 3.24 Å)", "Hf3": "12 Al (6 at 3.01, 3 at 3.05 and 3 at 3.13 Å), 1 W at 3.07 Å and 3 Hf at 3.20 Å", "W": "12 Al (6 at 3.02 and 6 at 3.04 Å) and 4 Hf (1 at 3.07 and 3 at 3.16 Å)", "Al1": "6 Al at 2.58 Å, 3 Hf at 3.03 Å and 3 W at 3.04 Å [icosahedron]", "Al2": "6 Al (3 at 2.60 and 3 at 2.62 Å) and 6 Hf (3 at 3.04 and 3 at 3.05 Å) [icosahedron]", "Al3": "6 Al (3 at 2.58, 2 at 2.59 and 1 at 2.62 Å), 1 W at 3.04 Å and 5 Hf (4 at 3.05 and 1 at 3.13 Å) [icosahedron]", "Al4": "6 Al (3 at 2.58 and 3 at 2.60 Å), 4 Hf (1 at 2.97, 2 at 3.01 and 1 at 3.06 Å) and 2 W at 3.02 Å [icosahedron]"}, "lowest_mixture_of_other_formulas": [{"formula": "HfAl2", "space_group": "P6_3/mmc", "share_of_atoms": 0.75, "formation_energy_eV_per_atom": -0.512, "structure_is_from": "the Materials Project"}, {"formula": "W3Al8", "space_group": "C2/m", "share_of_atoms": 0.218, "formation_energy_eV_per_atom": -0.2, "structure_is_by_analogy": true}, {"formula": "W3Al", "space_group": "Pm-3n", "share_of_atoms": 0.032, "formation_energy_eV_per_atom": -0.082, "structure_is_by_analogy": true}], "energy_above_that_mixture_meV_per_atom": 92}, "structure": {"cell": {"a": 5.178, "c": 25.424}, "sites": [["Hf", "3a", 0, 0, 0], ["Hf", "3a", 0, 0, 0.1274], ["Hf", "3a", 0, 0, 0.5053], ["W", "3a", 0, 0, 0.6262], ["Al", "3a", 0, 0, 0.3145], ["Al", "3a", 0, 0, 0.8151], ["Al", "9b", 0.1664, 0.8336, 0.3971], ["Al", "9b", 0.1661, 0.8339, 0.8987]], "relaxed_in": "r²SCAN", "before_relaxation": {"source": "a calculated one from the Alexandria database", "space_group": "R3m", "cell": {"a": 5.201, "c": 25.562}, "sites": [["Hf", "3a", 0, 0, 0], ["Hf", "3a", 0, 0, 0.1276], ["Hf", "3a", 0, 0, 0.5052], ["W", "3a", 0, 0, 0.6264], ["Al", "3a", 0, 0, 0.3146], ["Al", "3a", 0, 0, 0.8153], ["Al", "9b", 0.1663, 0.8337, 0.3973], ["Al", "9b", 0.166, 0.834, 0.8987]]}}, "notes_on_the_results": {"notes": ["No lower state came from starting with parallel or opposed spins."]}, "run_times": {"relaxation_and_ground_state": ["The learned potential PET-MAD, first guess at the structure, which DFT may not use (12 atoms): 9 s on 4 vCPUs (AMD EPYC).", "r²SCAN single point, 7 runs (12 atoms): from 10 s (200 k-points, light settings) to 36 s (500 k-points) on 4 vCPUs, summing to 2.9 min.", "r²SCAN single point, 3 runs (24 atoms, spin-polarised, light settings): from 11 s (98 k-points) to 55 s (100 k-points) on 16 vCPUs, summing to 84 s.", "r²SCAN relaxation (12 atoms, 196 k-points, 5 steps): 6 s on 16 vCPUs (AMD EPYC).", "r²SCAN single point with band energies (12 atoms, 256 k-points, bands at 150 k-points): 27 s on 16 vCPUs (Intel Xeon).", "r²SCAN single point with density of states (12 atoms, 108 k-points, 864-point k-mesh for the density of states): 7 s on 16 vCPUs (AMD EPYC).", "r²SCAN+SOC single point with density of states (12 atoms, 108 k-points, 864-point k-mesh for the density of states): 22 s on 16 vCPUs (AMD EPYC).", "Together these used 51 vCPU-minutes."]}}